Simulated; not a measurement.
{"formula": "Mg6Pd5Au", "space_group": "Cmmm", "property": "electric field gradients and quadrupole couplings", "method": {"name": "r²SCAN", "program": "dft", "known_error": "In our tests on 74 crystals, 83 quadrupole couplings of various elements lay typically 10% from the measured ones, and within 25% four times in five, though small ones can be far off."}, "notes": ["Spin–orbit coupling is left out, which can move the gradients at and beside Au. In our tests it moved some heavy elements' by next to nothing, and Bi's in Bi₂Se₃ by over half."], "caution": "Some of these results are doubtful; see the notes after them.", "structure": {"cell": {"a": 4.498, "b": 13.495, "c": 6.324}, "sites": [["Mg", "4k", 0, 0, 0.2455], ["Mg", "8n", 0, 0.3315, 0.2477], ["Pd", "2b", 0.5, 0, 0], ["Pd", "4i", 0, 0.166, 0], ["Pd", "4j", 0, 0.1669, 0.5], ["Au", "2c", 0.5, 0, 0.5]], "relaxed_in": "r²SCAN", "starting_structure": "a calculated one from the Alexandria database"}, "values": {"sites": null}, "ground_state": {"method": "r²SCAN", "program": "dft", "energy_above_hull_meV_per_atom": 2, "magnetic_order": "none"}, "notes_on_the_results": {"notes": ["The gradients are for atoms at rest. Vzz is the tensor's principal value of largest size, in 10²¹ V/m², and η its asymmetry. C_Q is the size of eQVzz/h, for ¹⁹⁷Au, which has spin 3/2 and Q = +547 mb (Stone, IAEA, INDC(NDS)-0833, 2021). A site's number counts its element's sites in the structure's order. None is given as a value, since a gradient at Au didn't settle.", "The gradient at Au didn't settle, since its Vzz of about +0.94 changes by 0.65 on a coarser mesh of k-points.", "Vzz at other sites: Mg1 +0.07, Mg2 +0.10, Pd1 +0.62, Pd2 −0.18, Pd3 −0.88. Vzz at Pd1 and Pd2 is unsure, since it changes much with the k-points.", "At another element's site that isn't called unsure, a coarser mesh of k-points may change the gradient by up to a quarter, or by 0.04 × 10²¹ V/m² where it is small."]}, "run_times": {"this_property": ["r²SCAN single point with electric field gradients, 2 runs (12 atoms, 800 eV cutoff): 19 s (480 k-points) and 33 s (960 k-points) on 16 vCPUs (AMD EPYC)."]}}